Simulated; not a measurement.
{"formula": "Ba2MgReO6", "space_group": "Fm-3m", "property": "optical response and colour of a metal", "method": {"name": "r²SCAN", "program": "dft", "known_error": "In our tests on 21 metals, its reflectance near 633 nm missed the measured one by 4 percentage points in the median, but by 19 to 28 in copper, TiN and AuAl₂, and in an earlier test by 38 in VN."}, "notes": ["The spectrum is that of independent particles, without local fields or spin–orbit coupling. The free electrons' damping isn't calculated, but taken as 0.1 eV. The transitions between bands are smeared by 0.1 eV, and their lifetimes, which would smooth peaks and dips, are left out.", "A reflectance is a flat surface's at normal incidence, and the colour is that of its mirror reflection in daylight. They and ε are means over polarisations. The film is free-standing and has that mean ε, and the sunlight is AM1.5G. The sphere is far smaller than the wavelength, and a value for a range is a mean over photon energy.", "These are the figures of the magnetic order that is given, and can change much with that order. The plasma energy and colour can be far off if the moments are false.", "The lowest plasmon is taken as the first energy at which ε₁ rises through zero with an ε₂ under 2, or under 5 if that zero is sharp. The strongest peak of energy loss can lie far higher.", "The remaining notes are on the crystal's structure and ground state.", "Without a U, r²SCAN can turn an insulating oxide or halide with moments into a metal.", "The magnetic orders were compared without spin–orbit coupling, which is strong on Re, and can change which is lowest.", "r²SCAN can give a metal moments that are too large, or that the real one lacks, and can choose the wrong order."], "caution": "The crystal's structure or ground state is in some doubt; see the notes after the results.", "structure": {"cell": {"a": 8.084}, "sites": [["Ba", "8c", 0.25, 0.25, 0.25], ["Mg", "4a", 0, 0, 0], ["Re", "4b", 0.5, 0.5, 0.5], ["O", "24e", 0.2616, 0, 0]], "relaxed_in": "r²SCAN", "starting_structure": "a measured one from the Crystallography Open Database"}, "values": {"unscreened_plasma_energy_of_free_electrons_eV": 1.44, "lowest_plasmon_eV": 0.91, "interband_onset_eV": null, "width_of_clear_window_above_plasmon_eV": 2.06, "reflectance_percent": {"450 nm": 19, "550 nm": 15, "633 nm": 13, "650 nm": 13}, "permittivity_at_633_nm": {"ε1": 4.5, "ε2": 0.03}, "interband_ε2": {"0.5 eV": 1.3, "0.75 eV": 0.18, "1 eV": 0.02, "1.25 eV": 0.0, "1.5 eV": 0.0, "2 eV": 0.0, "3 eV": 1.2, "5 eV": 2.4}, "colour_CIELAB": {"L*": 45, "a*": 0, "b*": -9, "C*": 9}, "sunlight_absorbed_by_an_opaque_piece_percent": 81, "daylight_through_a_10_nm_film_percent": 95, "absorption_of_a_small_sphere_in_water_um2_per_um3": {"400 to 700 nm": 0.62, "700 to 1350 nm": 0.49}, "mean_interband_ε2_from_800_to_2500_nm": 0.16}, "ground_state": {"method": "r²SCAN", "program": "dft", "energy_above_hull_meV_per_atom": 0, "magnetic_order": "ferromagnetic"}, "notes_on_the_results": {"notes": ["With the transitions between bands, the lowest plasmon lies at 0.91 eV, where the mean ε₁ rises through zero and ε₂, with the free electrons' part, is 0.31.", "Up to 8 eV, the mean ε₂ of the transitions between bands has a local peak of 6.8 at 4.3 eV. It is already over 1 at 0.3 eV, the lowest energy that is looked at, so no onset is given. But it falls under 1 higher up. Counting only energies below 5 eV, it stays there longest from 0.54 eV, and that stretch ends at 2.97 eV. It stays under 1 from the plasmon up to 2.97 eV, which is a clear window of 2.06 eV.", "Between 0.5 and 5 eV, a small sphere of it in water absorbs with its most prominent peak at 0.71 eV, where its cross-section for each volume is 93 μm² per μm³ and ε is −3.5 + 0.81i. The sphere's plasmon needs ε₁ near −3.5 and a small ε₂.", "The remaining notes are on the crystal's structure and ground state.", "The Re ions lie on a symmetry axis and, by a rough count from the net moment, may have their d level partly filled. Uniform strains that split it led to no clearly lower state, but no run started from a Jahn–Teller distortion that alternates from ion to ion. So r²SCAN could have missed a gap that needs such a distortion, or an order of the orbitals or charges."]}, "run_times": {"this_property": ["r²SCAN single point with independent-particle optics (10 atoms, 1,024 k-points, 57 empty bands, spin-polarised): 28 min on 4 vCPUs (AMD EPYC)."]}}